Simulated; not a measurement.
{"formula": "Ca4Ta2O9", "space_group": "Pbcn", "property": "refractive index and optical absorption", "method": {"name": "r²SCAN by independent particles, moved to HSE06's gap, without excitons, local fields, phonons or spin–orbit coupling", "program": "dft", "known_error": "In our tests on 54 crystals with direct gaps over 1.2 eV, it missed the refractive index measured below the gap by 3% on average, while Abbe numbers were about a quarter too high, and absorption near the edge was often only half the measured."}, "notes": ["The onsets share the error of HSE06's gap. In our tests on 35 oxides of early transition metals to which it gave over 4 eV, HSE06's gap was always wider than the measured one, mostly an edge of absorption, by 1.0 eV on average.", "The remaining notes are on the crystal's structure and ground state.", "In a wide-gap oxide of Ti, V, Nb, Ta, Mo or W, the gap in r²SCAN is typically 0 to 15% below the measured edge of absorption, by our tests."], "caution": "The crystal's structure or ground state is in some doubt; see the notes after the results.", "structure": {"cell": {"a": 9.781, "b": 5.646, "c": 14.717}, "sites": [["Ca", "8d", 0.1646, -0.0005, 0.2046], ["Ca", "8d", 0.1639, 0.0062, 0.4879], ["Ta", "8d", 0.0038, 0.5024, 0.8536], ["O", "4c", 0, 0.7556, 0.25], ["O", "8d", 0.0145, 0.1885, 0.0929], ["O", "8d", 0.1311, 0.3686, 0.2541], ["O", "8d", 0.1455, 0.3568, 0.9179], ["O", "8d", 0.1586, 0.3393, 0.5986]], "relaxed_in": "r²SCAN", "starting_structure": "a calculated one from the Materials Project"}, "values": {"refractive_index_at_long_wavelengths": 1.89, "electronic_permittivity": 3.57, "refractive_index_at_589_nm": 1.92, "refractive_index_at_589_nm_by_polarisation": {"along a": 1.94, "along b": 1.94, "along c": 1.87}, "birefringence_at_long_wavelengths": 0.066, "birefringence_at_589_nm": 0.07, "abbe_number": 43, "onset_of_direct_absorption_at_1_per_μm_eV": 6.4, "onset_above_band_gap_eV": 0.13, "onset_of_direct_absorption_at_10_per_μm_eV": 6.56, "direct_absorption_at_589_nm_per_μm": 0, "efficiency_of_an_ideal_solar_cell_0.5_μm_thick_by_direct_absorption_percent": 0.0}, "ground_state": {"method": "r²SCAN", "program": "dft", "energy_above_hull_meV_per_atom": 57, "magnetic_order": "none"}, "notes_on_the_results": {"notes": ["Every transition is moved up by 1.16 eV, which makes the least direct gap 6.27 eV, as in HSE06. That is also its band gap.", "The transition across r²SCAN's least direct gap, at Γ, is forbidden or nearly so: its Kane energy 2|p|²/m is under 0.01 eV. The first transition at that point whose mean Kane energy is 1 eV or more lies 0.31 eV higher.", "The polarisations' onsets lie close together: their spread, from where one reaches 1 per μm to where all do, is 0.05 eV.", "Up to 13 eV, the mean ε₂, smoothed by 0.1 eV, has peaks of 6.2 at 7.2 eV and 4.7 at 10.6 eV.", "The remaining notes are on the crystal's structure and ground state.", "The crystal lies 57 meV per atom above another structure of this formula, one from the Materials Project in space group P2_1/c."]}, "run_times": {"this_property": ["HSE06 single point with band energies (60 atoms, 8 k-points, bands at 5 k-points): 49 s on 32 vCPUs (Intel Xeon).", "r²SCAN single point with independent-particle optics (60 atoms, 30 k-points, 535 bands, k·p interpolation between the k-points): 92 s on 16 vCPUs (AMD EPYC).", "r²SCAN single point with independent-particle optics (60 atoms, 30 k-points, 1 k-point for the optics, 231 empty bands): 76 s on 16 vCPUs (Intel Xeon).", "Together these used 71 vCPU-minutes."]}}